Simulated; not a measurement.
{"formula": "CH8BLiN2O", "space_group": "C2/c", "property": "refractive index and optical absorption", "method": {"name": "r²SCAN+rVV10 by independent particles, moved to HSE06's gap, without excitons, local fields, phonons or spin–orbit coupling", "program": "dft", "known_error": "In our tests on 54 crystals with direct gaps over 1.2 eV, it missed the refractive index measured below the gap by 3% on average, while Abbe numbers were about a quarter too high, and absorption near the edge was often only half the measured."}, "notes": ["Local fields would lower the index and the absorption most for light polarised perpendicular to its chains.", "The onsets share the error of HSE06's gap. In our tests on 19 crystals other than halides to which it gave over 6 eV, HSE06 missed the measured gap, mostly an edge of absorption, by 0.65 eV on average, and was usually too narrow.", "Coordinates of k are in the reciprocal axes of the conventional cell.", "The remaining notes are on the crystal's structure and ground state.", "The gap in r²SCAN+rVV10 is typically 20 to 30% too narrow, by our tests."], "values": {"refractive_index_at_long_wavelengths": 1.56, "electronic_permittivity": 2.44, "refractive_index_at_589_nm": 1.58, "refractive_index_at_589_nm_by_polarisation": {"at 55° from c": 1.5, "along b": 1.6, "at 26° from a": 1.63}, "birefringence_at_long_wavelengths": 0.121, "birefringence_at_589_nm": 0.126, "abbe_number": 51, "onset_of_direct_absorption_at_1_per_μm_eV": 7.28, "onset_above_band_gap_eV": 0.15, "onset_of_direct_absorption_at_10_per_μm_eV": 7.47, "direct_absorption_at_589_nm_per_μm": 0, "efficiency_of_an_ideal_solar_cell_0.5_μm_thick_by_direct_absorption_percent": 0.0}, "structure": {"cell": {"a": 14.417, "b": 5.739, "c": 13.198, "beta": 119.12}, "sites": [["Li", "4e", 0, 0.2176, 0.25], ["Li", "4e", 0, 0.7491, 0.25], ["B", "8f", 0.1364, 0.4756, 0.3779], ["C", "8f", 0.103, -0.0057, 0.6343], ["O", "8f", 0.0437, 0.0145, 0.6788], ["N", "8f", 0.1204, 0.1746, 0.5811], ["N", "8f", 0.1501, 0.2111, 0.1377], ["H", "8f", 0.0512, 0.5007, 0.3769], ["H", "8f", 0.0727, 0.3147, 0.5618], ["H", "8f", 0.1362, 0.4131, 0.7985], ["H", "8f", 0.1491, 0.2697, 0.3648], ["H", "8f", 0.1585, 0.3235, 0.2005], ["H", "8f", 0.1647, 0.1592, 0.5412], ["H", "8f", 0.2083, 0.4592, 0.9704], ["H", "8f", 0.2054, 0.2177, 0.1115]], "relaxed_in": "r²SCAN+rVV10", "starting_structure": "a calculated one from the Materials Cloud three-dimensional crystals database, as copied in the data set Massive Atomic Diversity"}, "ground_state": {"method": "r²SCAN+rVV10", "program": "dft", "energy_above_hull_meV_per_atom": 270, "magnetic_order": "none"}, "notes_on_the_results": {"notes": ["Every transition is moved up by 1.09 eV, which makes the least direct gap 7.20 eV, as in HSE06. The band gap in HSE06 is 7.13 eV, and without phonons nothing is absorbed between the two.", "The transition across r²SCAN+rVV10's least direct gap, at a point near k = (0.63, 0, −0.47), is weak: its Kane energy 2|p|²/m is 0.13 eV, as a mean over polarisations. The first transition at that point whose mean Kane energy is 1 eV or more lies 0.28 eV higher.", "Some polarisation reaches 1 per μm at 7.21 eV, and at 7.48 eV all of them do, a spread of 0.27 eV. The first polarisation lies along b and the last at 54° from c, 90° apart.", "Up to 14 eV, the mean ε₂, smoothed by 0.1 eV, has peaks of 3.4 at 8.0 eV and 2.8 at 11.6 eV."]}, "run_times": {"this_property": ["HSE06 single point with band energies (56 atoms, 15 k-points, bands at 7 k-points): 28 s on 16 vCPUs (AMD EPYC).", "r²SCAN+rVV10 single point with independent-particle optics (56 atoms, 50 k-points, 199 bands, k·p interpolation between the k-points): 34 s on 16 vCPUs (AMD EPYC).", "r²SCAN+rVV10 single point with independent-particle optics (56 atoms, 50 k-points, 1 k-point for the optics, 92 empty bands): 26 s on 16 vCPUs (AMD EPYC).", "Together these used 23 vCPU-minutes."]}}